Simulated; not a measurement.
{"formula": "Sr2NiTaO6", "space_group": "Fm-3m", "property": "magnetic ground state among collinear orders", "method": {"name": "r²SCAN+U (U = 2.4 eV on Ni)", "program": "dft", "known_error": "On oxides and halides with a U in our tests, it told rightly whether a magnet has a net moment or is an antiferromagnet in 158 of 184, missed measured ordered moments by 0.3 μB on average, and gave an order to 10 of 11 that really have none. Its competing phases and elements may have used any of our builds. Put on one zero, their energies agreed within 0.13 meV per atom in nine of ten, but about one magnetic run in fifty ended in another state."}, "notes": ["The moments are spins alone, and a site's is that within a sphere whose radius is about 0.4 of its atom's shortest bond.", "The values with spin–orbit coupling rest on a further run, with no atom moved and the spins started along c. All the others leave it out.", "The polarisation is averaged over about 0.1 eV."], "caution": "Some of these results are doubtful; see the notes after them.", "structure": {"cell": {"a": 7.855}, "sites": [["Sr", "8c", 0.25, 0.25, 0.25], ["Ni", "4a", 0, 0, 0], ["Ta", "4b", 0.5, 0.5, 0.5], ["O", "24e", 0.2496, 0, 0]], "relaxed_in": "r²SCAN+U (U = 2.4 eV on Ni)", "starting_structure": "a calculated one from the Alexandria database"}, "values": {"magnetic_order": "ferromagnetic", "kind_of_order_is_decided_in_this_method": false, "net_moment_μB_per_formula_unit": 1.0, "magnetisation_T": 0.096, "site_moments_μB": {"Ni": 1.25, "O": -0.05}, "spin_polarisation_at_fermi_level_percent": 100, "whole_band_gap_of_the_insulating_spin_eV": 3.29, "with_spin_orbit": {"sizes_of_spin_moments_μB": {"Ni": 1.24}, "net_spin_moment_μB_per_formula_unit": 1.0}, "without_it_on_the_same_k_points": {"sizes_of_spin_moments_μB": {"Ni": 1.24}, "net_spin_moment_μB_per_formula_unit": 1.0}, "list_of_orders": [{"order": "parallel spins", "energy_meV_per_magnetic_atom": 0}, {"order": "spins opposed in 2/3 of the Ni–Ni pairs at 5.55 Å", "energy_meV_per_magnetic_atom": 0.2}, {"order": "spins opposed in 1/4 of the Ni–Ni pairs at 5.55 Å", "energy_meV_per_magnetic_atom": 52}, {"order": "spins opposed in half of the Ni–Ni pairs at 5.55 Å", "energy_meV_per_magnetic_atom": 300}]}, "ground_state": {"method": "r²SCAN+U", "program": "dft", "energy_above_hull_meV_per_atom": 32}, "notes_on_the_results": {"notes": ["By their coarse meshes of k-points, the list's energies can be several meV off.", "The magnetic order is undecided, since the lowest states are too close to rank with confidence. One of them has opposed spins and no net moment, and the values are for another.", "This is the lowest state found from five collinear starts. The list's distances and energies, per Ni, are from rougher runs with fewer k-points, on the structure relaxed from parallel spins. With the full k-points, and relaxed only where that promised a gain, the best other state lies 0.3 meV per Ni higher. The list leaves out the state without moments, which lies at +869.", "The Ni ions lie on a symmetry axis and, by a rough count from the net moment, may have their d level partly filled, and no run started from a Jahn–Teller distortion that alternates from ion to ion. So r²SCAN+U could have missed a gap that needs such a distortion, or an order of the orbitals or charges.", "The electrons with a U may settle in several states, and this is the lowest that a search found in this cell.", "It is a half-metal, with its gap in the minority spin.", "The crystal comes out as a metal with its U, which suits insulators: a U favours moments, and an order of charges or orbitals that would open a gap can be missed."]}}